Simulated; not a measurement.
{"material": "Si/Si₀.₅₆₂₅Ge₀.₄₃₇₅ on Si₀.₇₈₁₂₅Ge₀.₂₁₈₇₅(001)", "family": "junctions of silicon, germanium and tin", "design": {"substrate": "Si0.78125Ge0.21875", "face": "001", "first": "Si", "second": "Si0.5625Ge0.4375"}, "junction": "Si/Si₀.₅₆₂₅Ge₀.₄₃₇₅ on Si₀.₇₈₁₂₅Ge₀.₂₁₈₇₅(001)", "substrate": "Si0.78125Ge0.21875", "face": "001", "method": "VASP. Each layer is strained to the substrate's lattice and relaxed in r²SCAN+rVV10. Its band edges are HSE06's, plus the shift that spin–orbit coupling gives the valence edge in r²SCAN. A superlattice of the two, relaxed in r²SCAN, lines them up. An alloy's conduction edge is the centre of its lowest unfolded valley. Its valence edge comes from the centre of its cell's three top levels, split again by the standard three-band formula, with its parents' calculated splitting under this strain and the cell's own strength of spin–orbit coupling.", "check_against_measurements": {"summary": "Against 19 measured junctions on (001), the barrier for holes missed by 0.10 eV on average, which passed narrowly. Most were measured by only one laboratory each, 17 have pure silicon as one side, and only three differ in tin, by up to 10%. The four barriers for electrons all join silicon to alloys with at most 35% germanium, so those in germanium-rich or tin alloys are unchecked, as are junctions of germanium with its tin alloys, the (110) face and the gaps.", "properties": {"barrier for holes": {"bar": "met", "least_change_taken_as_resolved": "0.2 eV"}, "barrier for electrons": {"bar": "missed, with only four measured junctions against the six needed, though those were 0.05 eV off on average", "least_change_taken_as_resolved": "0.2 eV"}}}, "limits": "The atoms are at rest and the interfaces abrupt. Each layer is taken as coherent and uniform, whether or not it could be grown so. This method's gaps are mostly too small, by up to about 0.3 eV in cubic III–V compounds, 0.5 in cubic II–VI ones and 0.9 in ZnO, so it can close a narrow gap that is really open. Against the centre of the top levels in cells of 256 atoms, in r²SCAN without spin–orbit coupling, an alloy's valence edge was mostly within 0.04 eV, but up to 0.12 too low in alloys of very unlike anions, whose highest, partly localised level lay up to 0.18 above it. The small cell also mixes the valleys, so the conduction edge can lie 0.3 eV above the cell's lowest level, and is then uncertain by about 0.1.", "definition": "A barrier is the step in energy that a carrier meets in passing from the first layer into the second, as the mean of the superlattice's two interfaces. For electrons it is the second layer's conduction edge less the first's, and for holes the first layer's valence edge less the second's.", "barriers_eV": {"HSE06": {"electrons": 0.29, "holes": -0.296}, "HSE06 with spin–orbit coupling": {"electrons": 0.29, "holes": -0.347}}, "alignment_as_calculated": "of type II, with electrons in the first layer and holes in the second, whose edges lie 0.63 eV apart", "first_layer": {"material": "Si", "cell": "four atoms", "unstrained_a_by_Vegards_law_A": 5.432, "mean_strain_in_plane_percent": 0.88, "strain_along_growth_axis_percent": -0.69, "mean_tensile_stress_in_plane_GPa": 1.6, "mean_bond_lengths_A": {"Si–Si": 2.361}, "band_gap_eV": {"HSE06": 0.983, "HSE06 with spin–orbit coupling": 0.979}, "HSE06_valleys_above_conduction_edge_eV": {"Δ": [0.15, 0.15, 0.0], "X": [0.29, 0.29, 0.16], "L": [1.12, 1.12, 1.12, 1.12], "Γ": [2.22]}, "r2SCAN_splitting_of_top_two_valence_bands_eV": 0.104, "structure_before_relaxing": {"cell_A": [[3.875, 0.0, 0.0], [0.0, 3.875, 0.0], [0.0, 0.0, 5.387]], "symbols": ["Si", "Si", "Si", "Si"], "positions_A": [[0.0, 0.0, 0.673], [1.937, 0.0, 2.02], [1.937, 1.937, 3.367], [0.0, 1.937, 4.714]]}, "structure_after_relaxing": {"cell_A": [[3.875, 0.0, 0.0], [0.0, 3.875, 0.0], [0.0, 0.0, 5.395]], "symbols": ["Si", "Si", "Si", "Si"], "positions_A": [[-0.0, 0.0, 0.674], [1.937, -0.0, 2.023], [1.937, 1.937, 3.372], [0.0, 1.937, 4.72]]}}, "second_layer": {"material": "Si0.5625Ge0.4375", "cell": "one special quasirandom structure of 32 atoms", "unstrained_a_by_Vegards_law_A": 5.527, "mean_strain_in_plane_percent": -0.85, "strain_along_growth_axis_percent": 0.44, "mean_tensile_stress_in_plane_GPa": -1.2, "mean_bond_lengths_A": {"Ge–Ge": 2.429, "Si–Ge": 2.388, "Si–Si": 2.35}, "band_gap_eV": {"HSE06": 0.977, "HSE06 with spin–orbit coupling": 0.922}, "HSE06_valleys_above_conduction_edge_eV": {"Δ": [0.0, 0.0, 0.1], "X": [0.13, 0.13, 0.21], "L": [0.59, 0.59, 0.6, 0.58], "Γ": [1.8]}, "splitting_of_top_two_valence_bands_from_its_parents_under_this_strain_eV": 0.059, "small_cells_own_highest_level_above_the_valence_edge_eV": 0.007, "structure_before_relaxing": {"cell_A": [[7.75, 0.0, 0.0], [0.0, 7.75, 0.0], [0.0, 0.0, 11.143]], "symbols": ["Si", "Si", "Ge", "Si", "Si", "Si", "Ge", "Si", "Ge", "Si", "Si", "Si", "Ge", "Ge", "Si", "Ge", "Si", "Si", "Si", "Si", "Si", "Ge", "Si", "Ge", "Ge", "Ge", "Si", "Ge", "Ge", "Ge", "Si", "Ge"], "positions_A": [[0.0, 0.0, 0.696], [1.937, 0.0, 2.089], [1.937, 1.937, 3.482], [0.0, 1.937, 4.875], [0.0, 0.0, 6.268], [1.937, 0.0, 7.661], [1.937, 1.937, 9.054], [0.0, 1.937, 10.447], [0.0, 3.875, 0.696], [1.937, 3.875, 2.089], [1.937, 5.812, 3.482], [0.0, 5.812, 4.875], [0.0, 3.875, 6.268], [1.937, 3.875, 7.661], [1.937, 5.812, 9.054], [0.0, 5.812, 10.447], [3.875, 0.0, 0.696], [5.812, 0.0, 2.089], [5.812, 1.937, 3.482], [3.875, 1.937, 4.875], [3.875, 0.0, 6.268], [5.812, 0.0, 7.661], [5.812, 1.937, 9.054], [3.875, 1.937, 10.447], [3.875, 3.875, 0.696], [5.812, 3.875, 2.089], [5.812, 5.812, 3.482], [3.875, 5.812, 4.875], [3.875, 3.875, 6.268], [5.812, 3.875, 7.661], [5.812, 5.812, 9.054], [3.875, 5.812, 10.447]]}, "structure_after_relaxing": {"cell_A": [[7.75, 0.0, 0.0], [0.0, 7.75, 0.0], [0.0, 0.0, 11.103]], "symbols": ["Si", "Si", "Ge", "Si", "Si", "Si", "Ge", "Si", "Ge", "Si", "Si", "Si", "Ge", "Ge", "Si", "Ge", "Si", "Si", "Si", "Si", "Si", "Ge", "Si", "Ge", "Ge", "Ge", "Si", "Ge", "Ge", "Ge", "Si", "Ge"], "positions_A": [[-0.007, 0.02, 0.718], [1.93, -0.016, 2.059], [1.937, 1.922, 3.469], [-0.016, 1.9, 4.853], [0.021, -0.007, 6.22], [1.931, -0.017, 7.59], [1.907, 1.892, 9.022], [-0.018, 1.901, 10.426], [0.021, 3.854, 0.692], [1.928, 3.892, 2.111], [1.909, 5.828, 3.442], [0.003, 5.85, 4.826], [-0.008, 3.882, 6.191], [1.93, 3.893, 7.644], [1.937, 5.856, 8.994], [0.003, 5.852, 10.396], [3.881, -0.008, 0.744], [5.82, 0.002, 2.086], [5.813, 1.892, 3.498], [3.891, 1.9, 4.854], [3.855, 0.02, 6.246], [5.82, 0.003, 7.617], [5.84, 1.92, 9.048], [3.894, 1.9, 10.427], [3.854, 3.884, 0.72], [5.82, 3.872, 2.144], [5.841, 5.856, 3.47], [3.871, 5.851, 4.825], [3.884, 3.853, 6.22], [5.821, 3.871, 7.674], [5.813, 5.829, 9.02], [3.872, 5.852, 10.396]]}}, "superlattice_before_relaxing": {"cell_A": [[7.75, 0.0, 0.0], [0.0, 7.75, 0.0], [0.0, 0.0, 32.838]], "symbols": ["Si", "Si", "Si", "Si", "Si", "Si", "Si", "Si", "Si", "Si", "Si", "Si", "Si", "Si", "Si", "Si", "Si", "Si", "Si", "Si", "Si", "Si", "Si", "Si", "Si", "Si", "Si", "Si", "Si", "Si", "Si", "Si", "Si", "Si", "Si", "Si", "Si", "Si", "Si", "Si", "Si", "Si", "Si", "Si", "Si", "Si", "Si", "Si", "Si", "Si", "Ge", "Si", "Si", "Si", "Ge", "Si", "Ge", "Si", "Si", "Si", "Ge", "Ge", "Si", "Ge", "Si", "Si", "Si", "Si", "Si", "Ge", "Si", "Ge", "Ge", "Ge", "Si", "Ge", "Ge", "Ge", "Si", "Ge", "Si", "Si", "Ge", "Si", "Ge", "Si", "Si", "Si", "Si", "Si", "Si", "Si", "Ge", "Ge", "Si", "Ge"], "positions_A": [[0.0, 0.0, 0.674], [1.937, 0.0, 2.023], [1.937, 1.937, 3.372], [0.0, 1.937, 4.72], [0.0, 0.0, 6.069], [1.937, 0.0, 7.418], [1.937, 1.937, 8.766], [0.0, 1.937, 10.115], [0.0, 0.0, 11.464], [1.937, 0.0, 12.812], [1.937, 1.937, 14.161], [0.0, 1.937, 15.51], [0.0, 3.875, 0.674], [1.937, 3.875, 2.023], [1.937, 5.812, 3.372], [0.0, 5.812, 4.72], [0.0, 3.875, 6.069], [1.937, 3.875, 7.418], [1.937, 5.812, 8.766], [0.0, 5.812, 10.115], [0.0, 3.875, 11.464], [1.937, 3.875, 12.812], [1.937, 5.812, 14.161], [0.0, 5.812, 15.51], [3.875, 0.0, 0.674], [5.812, 0.0, 2.023], [5.812, 1.937, 3.372], [3.875, 1.937, 4.72], [3.875, 0.0, 6.069], [5.812, 0.0, 7.418], [5.812, 1.937, 8.766], [3.875, 1.937, 10.115], [3.875, 0.0, 11.464], [5.812, 0.0, 12.812], [5.812, 1.937, 14.161], [3.875, 1.937, 15.51], [3.875, 3.875, 0.674], [5.812, 3.875, 2.023], [5.812, 5.812, 3.372], [3.875, 5.812, 4.72], [3.875, 3.875, 6.069], [5.812, 3.875, 7.418], [5.812, 5.812, 8.766], [3.875, 5.812, 10.115], [3.875, 3.875, 11.464], [5.812, 3.875, 12.812], [5.812, 5.812, 14.161], [3.875, 5.812, 15.51], [7.743, 0.02, 16.902], [1.93, 7.734, 18.243], [1.937, 1.922, 19.653], [7.734, 1.9, 21.037], [0.021, 7.743, 22.404], [1.931, 7.733, 23.774], [1.907, 1.892, 25.205], [7.732, 1.901, 26.61], [0.021, 3.854, 16.875], [1.928, 3.892, 18.295], [1.909, 5.828, 19.626], [0.003, 5.85, 21.01], [7.742, 3.882, 22.375], [1.93, 3.893, 23.828], [1.937, 5.856, 25.178], [0.003, 5.852, 26.58], [3.881, 7.742, 16.928], [5.82, 0.002, 18.27], [5.813, 1.892, 19.682], [3.891, 1.9, 21.038], [3.855, 0.02, 22.43], [5.82, 0.003, 23.801], [5.84, 1.92, 25.232], [3.894, 1.9, 26.611], [3.854, 3.884, 16.904], [5.82, 3.872, 18.328], [5.841, 5.856, 19.654], [3.871, 5.851, 21.009], [3.884, 3.853, 22.404], [5.821, 3.871, 23.858], [5.813, 5.829, 25.204], [3.872, 5.852, 26.58], [7.743, 0.02, 28.005], [1.93, 7.734, 29.346], [1.937, 1.922, 30.756], [7.734, 1.9, 32.14], [0.021, 3.854, 27.978], [1.928, 3.892, 29.398], [1.909, 5.828, 30.728], [0.003, 5.85, 32.113], [3.881, 7.742, 28.031], [5.82, 0.002, 29.373], [5.813, 1.892, 30.784], [3.891, 1.9, 32.141], [3.854, 3.884, 28.007], [5.82, 3.872, 29.43], [5.841, 5.856, 30.757], [3.871, 5.851, 32.112]]}, "superlattice_after_relaxing": {"cell_A": [[7.75, 0.0, 0.0], [0.0, 7.75, 0.0], [0.0, 0.0, 32.838]], "symbols": ["Si", "Si", "Si", "Si", "Si", "Si", "Si", "Si", "Si", "Si", "Si", "Si", "Si", "Si", "Si", "Si", "Si", "Si", "Si", "Si", "Si", "Si", "Si", "Si", "Si", "Si", "Si", "Si", "Si", "Si", "Si", "Si", "Si", "Si", "Si", "Si", "Si", "Si", "Si", "Si", "Si", "Si", "Si", "Si", "Si", "Si", "Si", "Si", "Si", "Si", "Ge", "Si", "Si", "Si", "Ge", "Si", "Ge", "Si", "Si", "Si", "Ge", "Ge", "Si", "Ge", "Si", "Si", "Si", "Si", "Si", "Ge", "Si", "Ge", "Ge", "Ge", "Si", "Ge", "Ge", "Ge", "Si", "Ge", "Si", "Si", "Ge", "Si", "Ge", "Si", "Si", "Si", "Si", "Si", "Si", "Si", "Ge", "Ge", "Si", "Ge"], "positions_A": [[0.002, -0.002, 0.666], [1.934, 0.004, 2.022], [1.935, 1.942, 3.366], [-0.0, 1.938, 4.717], [0.001, -0.001, 6.066], [1.938, 0.0, 7.416], [1.938, 1.938, 8.766], [0.0, 1.939, 10.116], [-0.001, 0.0, 11.463], [1.939, -0.001, 12.807], [1.941, 1.926, 14.166], [0.003, 1.91, 15.509], [-0.004, 3.878, 0.649], [1.934, 3.872, 2.002], [1.937, 5.808, 3.361], [0.001, 5.812, 4.715], [0.0, 3.876, 6.066], [1.938, 3.875, 7.416], [1.938, 5.812, 8.766], [-0.0, 5.81, 10.117], [0.001, 3.874, 11.472], [1.939, 3.875, 12.827], [1.938, 5.823, 14.169], [-0.002, 5.837, 15.512], [3.872, 0.019, 0.684], [5.816, -0.002, 2.019], [5.815, 1.941, 3.363], [3.876, 1.938, 4.713], [3.875, 0.0, 6.064], [5.812, -0.0, 7.416], [5.813, 1.938, 8.766], [3.875, 1.939, 10.116], [3.876, 0.0, 11.461], [5.812, 0.0, 12.812], [5.809, 1.931, 14.172], [3.872, 1.912, 15.521], [3.879, 3.859, 0.665], [5.816, 3.878, 2.009], [5.813, 5.81, 3.366], [3.874, 5.812, 4.714], [3.875, 3.875, 6.065], [5.812, 3.875, 7.415], [5.813, 5.811, 8.766], [3.876, 5.81, 10.116], [3.875, 3.874, 11.471], [5.812, 3.874, 12.824], [5.812, 5.818, 14.167], [3.877, 5.838, 15.514], [7.747, 0.002, 16.885], [1.934, 7.73, 18.229], [1.938, 1.919, 19.642], [7.734, 1.899, 21.029], [0.02, 7.742, 22.398], [1.93, 7.732, 23.771], [1.907, 1.89, 25.208], [7.731, 1.898, 26.617], [0.019, 3.871, 16.878], [1.933, 3.895, 18.291], [1.912, 5.83, 19.619], [0.002, 5.85, 21.0], [7.741, 3.881, 22.37], [1.929, 3.893, 23.827], [1.937, 5.857, 25.18], [0.003, 5.855, 26.586], [3.878, 7.746, 16.894], [5.816, 0.005, 18.25], [5.813, 1.887, 19.674], [3.891, 1.899, 21.031], [3.855, 0.021, 22.426], [5.82, 0.003, 23.799], [5.84, 1.919, 25.235], [3.894, 1.897, 26.618], [3.855, 3.879, 16.888], [5.816, 3.869, 18.326], [5.838, 5.86, 19.642], [3.873, 5.852, 21.004], [3.884, 3.852, 22.4], [5.822, 3.871, 23.858], [5.813, 5.83, 25.208], [3.871, 5.855, 26.588], [7.742, 0.02, 28.02], [1.929, 7.735, 29.366], [1.937, 1.93, 30.773], [7.73, 1.927, 32.157], [0.021, 3.855, 27.982], [1.926, 3.892, 29.405], [1.905, 5.823, 30.742], [0.005, 5.825, 32.136], [3.881, 7.742, 28.047], [5.82, 0.002, 29.396], [5.813, 1.904, 30.796], [3.895, 1.928, 32.157], [3.851, 3.884, 28.013], [5.821, 3.873, 29.432], [5.844, 5.845, 30.774], [3.869, 5.825, 32.126]]}, "run_times": ["r²SCAN+rVV10 relaxation of a strained layer in VASP, 2 runs (4 to 32 atoms): 92 to 1,117 s each on 16 vCPUs (Intel Xeon).", "r²SCAN and HSE06 levels of a strained layer in VASP, 2 runs (4 to 32 atoms): 25 to 1,261 s each on 16 vCPUs (Intel Xeon).", "r²SCAN levels of a strained layer, without and with spin–orbit coupling, in VASP, 2 runs (4 to 32 atoms): 25 to 630 s each on 16 vCPUs (AMD EPYC).", "r²SCAN relaxation of the superlattice in VASP (96 atoms): 345 s on 60 vCPUs (AMD EPYC)."]}